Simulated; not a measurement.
{"formula": "LiCrMo2O8", "space_group": "P-1", "property": "altermagnetism and spin splitting", "method": {"name": "r²SCAN+U (U = 1 eV on Cr and 2.7 eV on Mo)", "program": "dft", "known_error": "Its classing of a given order agreed with a second analysis for all 137 antiferromagnets in our tests, so it is as sure as the calculated order and structure."}, "notes": ["The remaining notes are on the crystal's structure and ground state.", "In our tests on oxides, the gap in r²SCAN with a U missed measured ones by 0.5 eV on average, and was about as often too wide as too narrow.", "r²SCAN+U can choose the wrong magnetic order, or give one to a crystal that really has none."], "structure": {"cell": {"a": 6.704, "b": 7.147, "c": 7.251, "alpha": 91.08, "beta": 110.11, "gamma": 105.51}, "sites": [["Li", "2i", 0.2268, 0.0495, 0.2443], ["Cr", "2i", 0.4088, 0.6006, 0.8231], ["Mo", "2i", 0.176, 0.5313, 0.2815], ["Mo", "2i", 0.3315, 0.0747, 0.7834], ["O", "2i", 0.0936, 0.9821, 0.8327], ["O", "2i", 0.1167, 0.5529, 0.8502], ["O", "2i", 0.2402, 0.5346, 0.5389], ["O", "2i", 0.2493, 0.0755, 0.5329], ["O", "2i", 0.282, 0.7714, 0.2427], ["O", "2i", 0.3087, 0.3657, 0.2194], ["O", "2i", 0.4234, 0.3393, 0.8887], ["O", "2i", 0.4802, 0.8863, 0.8405]], "relaxed_in": "r²SCAN+U (U = 1 eV on Cr and 2.7 eV on Mo)", "starting_structure": "a calculated one from the Materials Project"}, "values": {"is_altermagnet": false, "largest_spin_moment_within_a_sphere_μB": 2.38}, "measured": ["Measured: ordered moment 2.3 μB (for Cr, low-temperature neutron diffraction)."], "ground_state": {"method": "r²SCAN+U", "program": "dft", "energy_above_hull_meV_per_atom": 0, "magnetic_order": "antiferromagnetic"}, "notes_on_the_results": {"notes": ["In the calculated order, spins are parallel out to 3.01 Å, and opposed in all of the Cr–Cr pairs at 5.49 Å and in none at 5.65 Å. The real crystal's pattern can be another.", "It isn't an altermagnet, since a translation takes one spin's atoms to the other's, which makes the two spins' bands the same at every k-point. None of the orders that were searched is one."]}}